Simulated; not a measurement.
{"step": "Ti(N(CH3)2)2Cl2* → Ti(N(CH3)2)2Cl* + Cl*", "face": "Ti₅Si₃(0001)", "about": "Part of a network of reactions for the thermal atomic layer deposition of Ti5Si3 on itself. The slab was cut from the crystal at rev-vdW-DF2's lattice (a = 7.444, c = 5.105 Å), and is 7.7 Å thick, with its lowest 53% of atoms held and Si and Ti outermost. In rev-vdW-DF2 it had the lowest surface energy of 13 endings of 3 low-index faces that aren't polar, each in its smallest cell, at chemical potentials midway between those of the film's equilibria with its two neighbouring solids. It's a magnet in rev-vdW-DF2, with up to 0.3 μB on an atom, and the learned potentials that proposed its structures take no spin. In rev-vdW-DF2's tests of this slab with Cl, CO and an adatom, a finer k-mesh than the energies' moved an energy of adsorption by up to 0.005 eV (0.2%), and more held layers by 0.08 eV (3.8%), where the percentages are of those energies' mean size. The moments lie in the slab's held underside, and the calculated crystal has none. They vary by a few μB a cell with the method and the k-mesh, at little cost in energy. r²SCAN+rVV10 would make the clean slab a stronger magnet, and 10 meV an atom lower than without spin, but that state isn't used.", "method": "Plane-wave PAW DFT in our DFT code. rev-vdW-DF2 made the structures and vibrations, from starts that learned potentials proposed, and r²SCAN+rVV10, optB88-vdW and RPBE are single points on those structures. optB88-vdW is close kin to rev-vdW-DF2, so their agreement shows little, and RPBE has no dispersion, so it binds large fragments too weakly. A star marks what is adsorbed. Each fragment is alone in its cell on a clean face, where a film that grows is crowded and rough. Energies are electronic, with no zero-point energy unless they say so. The slab is Ti54Si36, with its lowest 48 atoms held, in a cell of 1.44 nm² by 25 Å, with a dipole correction. Its k-mesh is 2×2 shifted for structures and 3×3 shifted for energies, which are extrapolated from a Gaussian smearing of 0.2 eV. Each energy had a search for lower electronic states. rev-vdW-DF2's also tested for a magnet, and the other methods have spin only where it found one. Wavenumbers are with the slab held still, so by the reduced mass the stretch of a bond to one of its atoms is too low, by up to about half where that atom is much the lighter. Reactants and products are each at their lowest found, and apart, from runs that aren't among those timed here. For a metal complex that any cycle doses, a whole silane, H2, O2, O3 and N2O, that is only among the forms in which it lands from the gas. Free molecules and solids were relaxed in rev-vdW-DF2 too, in cells and meshes of their own, and each method has one cutoff for them and the slab. Atoms count as bonded within 1.22 times the sum of their covalent radii plus 0.1 Å, and hollows of different stacking aren't told apart.", "search": "The learned potential PET-MAD began 18 scans and 40 guesses with the bonds half made, and refined the lowest, which it also tried at 24 other places. Another learned potential climbed from 32 copies of the lowest tops. A second search began from a low pose of Ti(N(CH3)2)2Cl2* that DFT had relaxed, and DFT also tried pulling that apart. DFT tried 3 of the lowest paths, and a lower one may exist. Moves between sites and conformers are taken to be faster than the step. One calculator jumped between all these structures, which is the likely cause of any warning on its trajectory's energy.", "known_errors": ["Against 15 barriers of small molecules on Ru, Rh, Ir and NiAl, derived from measurements (three are those of functionals that match molecular beams, one of them RPBE), the mean absolute error was 0.41 eV (46% of the mean size) in rev-vdW-DF2, 0.50 (55%) in r²SCAN+rVV10, 0.35 (39%) in optB88-vdW and 0.16 (18%) in RPBE. On average rev-vdW-DF2 put the 7 from the gas 0.56 eV (77%) too low, the 5 splittings on the surface 0.29 eV (31%) too low and the 3 recombinations 0.28 eV (22%) too high. In rev-vdW-DF2, 29 differences between them of over 0.2 eV (0.87 on average) were 58% off, and 86% had the right sign. So rev-vdW-DF2 missed our pass mark (0.2 eV and 25%, with differences under 50% off and 85% right in sign). RPBE met it. Trends between faces are barely tested. No measured case had a halogen, a precursor or a large ligand, or was on Mo or a silicide.", "In all 26 whole reactions that were checked against tabulated enthalpies (of metal halides, carbonyls and RuO₄), all four methods put the way from the gaseous precursor to the film too far uphill, by a mean 1.6 to 1.9 eV a molecule (47% to 57% of the mean size). Their spread doesn't show this error, and how it's shared among the steps is unknown.", "A random 162 steps were searched again on PET-MAD alone, about three times as hard and from another seed. In rev-vdW-DF2 its top was over 0.1 eV lower (about 14% of a typical barrier) in 24, and that much higher in 11. Only 10 of the lower ones were converged saddles that lead to the products, and those were at most 0.5 eV lower.", "As a test of the program alone, VASP made r²SCAN+rVV10 single points on the same structures for 1099 steps of smaller fragments without spin. Its barriers differed from our DFT code's by a mean 0.004 eV (0.6% of their mean size), and by at most 0.03."], "outcome": "The top is a saddle that was converged on DFT's forces, with a negative curvature along its mode. DFT relaxations from its two sides gave the structures before and after it. Those could stop at 0.05 eV/Å, so either may be a shelf and no true minimum.", "top_above_the_reactants_eV": {"rev-vdW-DF2": 0.47, "r²SCAN+rVV10": 0.58, "optB88-vdW": 0.54, "RPBE": 0.59, "range": "0.12 eV, 22% of their mean size (0.11 eV without RPBE)"}, "top_above_the_free_molecule_eV": {"rev-vdW-DF2": -2.93, "r²SCAN+rVV10": -3.09, "optB88-vdW": -2.92, "RPBE": -0.59, "range": "2.50 eV, 105% of their mean size (0.17 eV without RPBE)", "signs": "agree"}, "reaction_energy_eV": {"rev-vdW-DF2": -1.39, "r²SCAN+rVV10": -1.36, "optB88-vdW": -1.29, "RPBE": -1.27, "range": "0.12 eV, 9% of their mean size (0.10 eV without RPBE)", "signs": "agree"}, "rates": {"about": "By transition-state theory, at kT/h over the highest in free energy of the top and the two sides, with no tunnelling, diffusion or count of equivalent paths. Where two fragments meet, a constant is per site, and is to be multiplied by both coverages. The adsorbate's atoms vibrate harmonically on a rigid slab, with imaginary modes and those under 50 cm⁻¹ raised to that, which understates the entropy of what is loosely bound.", "°C": [200, 300, 400], "forward": {"rev-vdW-DF2_zero_point_change_to_the_top_eV": -0.06, "rev-vdW-DF2_prefactor_over_the_top_at_300_°C_per_s": "2.8e+12", "log10_rate_constant_per_s": {"rev-vdW-DF2": [8.1, 8.9, 9.4], "r²SCAN+rVV10": [6.9, 7.9, 8.5], "optB88-vdW": [7.3, 8.2, 8.9], "RPBE": [6.8, 7.8, 8.5], "range": [1.3, 1.1, 0.9], "range_without_RPBE": [1.2, 1.0, 0.9]}}, "backward": {"rev-vdW-DF2_zero_point_change_to_the_top_eV": -0.02, "rev-vdW-DF2_prefactor_over_the_top_at_300_°C_per_s": "2.2e+12", "log10_rate_constant_per_s": {"rev-vdW-DF2": [-7.2, -3.8, -1.4], "r²SCAN+rVV10": [-8.1, -4.5, -2.0], "optB88-vdW": [-6.9, -3.6, -1.2], "RPBE": [-7.2, -3.8, -1.4], "range": [1.2, 0.9, 0.8], "range_without_RPBE": [1.2, 0.9, 0.8]}}, "from_the_gas": {"about": "Of an ideal gas that is trapped at every collision, and then either leaves or takes this step, on 15 sites a nm².", "collisions_per_site_and_s_at_10_Pa": [5600.0, 5100.0, 4700.0], "log10_chance_per_collision": {"rev-vdW-DF2": [0.0, 0.0, 0.0], "r²SCAN+rVV10": [0.0, 0.0, 0.0], "optB88-vdW": [0.0, 0.0, 0.0], "RPBE": [-2.5, -3.5, -4.2], "range": [2.5, 3.5, 4.2], "range_without_RPBE": [0.0, 0.0, 0.0]}}}, "in_rev-vdW-DF2": {"apart": {"Ti(N(CH3)2)2Cl2*": "Ti to 3 Ti; N to 1 Ti (×2); Cl to 1 Ti", "Ti(N(CH3)2)2Cl*": "Ti to 3 Si and 4 Ti; N to 1 Ti (×2); Cl to 1 Ti", "Cl*": "Cl to 3 Ti"}, "along_the_path": {"before": {"eV_against_the_top_on_the_structures_mesh": -0.07, "parting_Ti1–Cl20_Å": 2.54, "bonded": "Ti to 2 Si and 3 Ti; N to 1 Ti (×2); C to 1 Ti; H to 1 Ti; Cl to 1 Ti"}, "top": {"eV_against_the_top_on_the_structures_mesh": 0.0, "parting_Ti1–Cl20_Å": 3.01, "bonded": "Ti to 3 Si and 3 Ti; N to 1 Ti (×2); C to 1 Ti; H to 1 Ti; Cl to 1 Ti"}, "after": {"eV_against_the_top_on_the_structures_mesh": -1.65, "parting_Ti1–Cl20_Å": 4.69, "bonded": "Ti to 3 Si and 4 Ti; N to 1 Ti (×2); C to 1 Ti; H to 1 Ti; Cl to 3 Ti; Cl to 1 Ti"}}, "at_the_top": {"bonds_to_the_slab_Å": {"Ti1–Si(s)": [2.78, 2.94, 3.17], "Ti1–Ti(s)": [2.94, 3.12, 3.13], "N6–Ti(s)": [2.11], "C11–Ti(s)": [2.52], "H12–Ti(s)": [2.1], "N15–Ti(s)": [2.06], "Cl20–Ti(s)": [2.29]}, "own_bonds_Å": {"Ti1–N6": 2.15, "C2–N6": 1.48, "N6–C7": 1.49, "C11–H12": 1.17, "Ti1–N15": 2.18, "C11–N15": 1.46, "N15–C16": 1.48, "Ti1–Cl21": 2.32}, "bader_charge_e": -0.71, "bader_charges_e": {"Ti1": 1.62, "C2": 0.28, "N6": -1.16, "C7": 0.28, "C11": 0.27, "N15": -1.15, "C16": 0.3, "Cl20": -0.64, "Cl21": -0.59}, "work_function_eV": {"clean": 4.54, "with_it": 4.4}, "d_band_centre_of_the_bonded_atoms_when_clean_eV": 1.02, "moment_of_the_cell_μB": {"clean": 2.07, "with_it": 1.82}, "largest_move_of_a_slab_atom_Å": 0.34, "wavenumbers_cm-1": "69i 65 72 82 94 118 139 147 154 169 182 202 218 223 237 250 260 265 277 287 291 339 351 412 435 490 507 865 871 990 1021 1055 1068 1071 1096 1105 1107 1160 1183 1299 1366 1381 1398 1407 1416 1420 1425 1428 1436 1442 1462 2228 2890 2906 2909 2945 2945 2965 2971 2987 3009 3023 3024", "structure_Å": "Ti1 0.00 0.00 1.71; C2 -2.79 0.34 2.96; H3 -3.09 -0.60 2.46; H4 -2.36 0.09 3.94; H5 -3.70 0.95 3.11; N6 -1.81 1.09 2.14; C7 -1.57 2.37 2.85; H8 -1.23 2.17 3.88; H9 -0.80 2.96 2.34; H10 -2.50 2.96 2.87; C11 1.42 -2.72 2.42; H12 1.98 -3.17 1.51; H13 1.28 -3.58 3.09; H14 2.11 -1.99 2.85; N15 0.14 -2.16 2.00; C16 -0.97 -2.73 2.78; H17 -0.90 -3.84 2.78; H18 -0.94 -2.36 3.82; H19 -1.93 -2.47 2.32; Cl20 1.95 2.22 2.26; Cl21 0.46 -0.01 3.99; Ti(s) 0.15 0.19 -1.22; Ti(s) 0.62 -2.56 0.03; Ti(s) -2.44 1.15 0.12; Si(s) 2.27 -0.59 -0.06; Si(s) -1.67 -1.24 -0.14; Si(s) -0.23 2.48 -0.25; Ti(s) 2.29 2.05 0.01"}}, "doubts": ["Some of these results are doubtful; see the notes after them."], "notes_on_the_results": {"doubts": ["Ti(N(CH3)2)2Cl2* has no spin in r²SCAN+rVV10, which would make the slab a stronger magnet. Its energy includes rev-vdW-DF2's change with spin less the clean slab's, of 0.00 eV.", "Ti(N(CH3)2)2Cl* has no spin in r²SCAN+rVV10, which would make the slab a stronger magnet. Its energy includes rev-vdW-DF2's change with spin less the clean slab's, of -0.04 eV.", "Ti(N(CH3)2)2Cl* had the program's warning on its electronic state: unconfirmed state.", "Cl* has no spin in r²SCAN+rVV10, which would make the slab a stronger magnet. Its energy includes rev-vdW-DF2's change with spin less the clean slab's, of -0.03 eV.", "Cl* had the program's warning on its electronic state: unconfirmed state.", "The top has no spin in r²SCAN+rVV10, which would make the slab a stronger magnet. Its energy includes rev-vdW-DF2's change with spin less the clean slab's, of -0.01 eV.", "The top had the program's warning on its electronic state: unconfirmed state.", "On PET-MAD the molecule broke as it landed in 26 of 112 tries, so it probably also has a faster way to split than this one."]}, "run_times": ["a search for a fragment's poses with the learned potential PET-MAD (111 atoms): 1,988 s on 16 vCPUs (AMD EPYC).", "a search for a step's saddles with the learned potential PET-MAD, 2 runs (111 atoms): 1,134 to 1,618 s each on 16 vCPUs (AMD EPYC).", "rev-vdW-DF2 search for a saddle and its ends in our DFT code, with the learned potential PET-MAD choosing the steps, 4 runs (111 atoms): 2,508 to 10,265 s each on 16 vCPUs (AMD EPYC, Intel Xeon).", "rev-vdW-DF2 relaxation of a slab in our DFT code (90 atoms): 360 s on 16 vCPUs (AMD EPYC).", "rev-vdW-DF2 single point on a slab in our DFT code, with a search for lower electronic states, 4 runs (90 to 111 atoms): 38 to 9,352 s each on 16 vCPUs (AMD EPYC, Intel Xeon).", "r²SCAN+rVV10 single point on a slab in our DFT code, with a search for lower electronic states, 2 runs (90 to 111 atoms): 306 to 334 s each on 16 vCPUs (AMD EPYC, Intel Xeon).", "optB88-vdW single point on a slab in our DFT code, with a search for lower electronic states (90 atoms): 889 s on 16 vCPUs (AMD EPYC).", "RPBE single point on a slab in our DFT code, with a search for lower electronic states (90 atoms): 1,175 s on 16 vCPUs (AMD EPYC).", "searches for saddles and their ends with a learned potential, and not DFT (111 atoms): 37 s on one shared H100.", "rev-vdW-DF2 single point on a slab in our DFT code, with a search for lower electronic states (111 atoms): 1,151 s on 32 vCPUs (Intel Xeon).", "optB88-vdW single point on a slab in our DFT code, with a search for lower electronic states (111 atoms): 1,227 s on 32 vCPUs (Intel Xeon).", "RPBE single point on a slab in our DFT code, with a search for lower electronic states (111 atoms): 829 s on 32 vCPUs (Intel Xeon).", "rev-vdW-DF2 force constants of an adsorbate by finite differences in our DFT code, 4 runs (111 atoms): 1,530 to 3,818 s each on 16 vCPUs (AMD EPYC, Intel Xeon)."]}